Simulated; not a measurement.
{"series": "N in place of Te at the dislocations of ZnTe", "what_changes": "the dislocation", "about": "These values are gathered from the members' own records, and the series may have further members that aren't given here. A pair of members is compared in the methods that have both. The methods disagree on it if two put it in opposite orders, each by more than any stated margin, and it's otherwise too close to tell if one is within that margin. Signs are counted likewise. A percentage is null where the mean size is within the margin. Agreement between methods doesn't show that they're right.", "quantities": [{"quantity": "the binding energy at the best place found, with the Fermi level at mid-gap unless a note says otherwise, in eV (positive for attraction)", "methods_and_checks": ["Plane-wave PAW DFT, on periodic arrays of dislocations 1 to 4 nm apart. r²SCAN relaxed the structures, and the other methods are single points. This kind of calculation missed its small check against measurements. In Si, r²SCAN binds neutral O 44% and neutral B 90% more strongly than measured, and neutral Au 53% more weakly, though measurements average over sites. A weaker check of sites, mostly against images of nitride alloys, passed with 9 of 10: in eight cases in GaN, AlN and diamond (four from one experiment) r²SCAN puts the solute on the observed side of the core, as its size alone would, and in GaN it picks the dislocation that gathers more Al, but not the one that gathers more Mg. Binding energies in other hosts, and the charge levels, are unchecked."], "members": [{"member": "30° Shockley partial (Te core)", "note": "Its charge is +1 at the core and −1 in the perfect crystal. Its record lists doubts.", "r²SCAN": -0.14, "HSE06": 0.01, "dielectric-dependent r²SCAN hybrid": -0.12}, {"member": "30° Shockley partial (Zn core)", "note": "Its charge is −1 at the core and −1 in the perfect crystal. Its record lists doubts.", "r²SCAN": 0.89, "HSE06": 0.9, "dielectric-dependent r²SCAN hybrid": 0.93}, {"member": "perfect screw dislocation (glide set)", "note": "Its charge is −1 at the core and −1 in the perfect crystal.", "r²SCAN": 0.5, "HSE06": 0.45, "dielectric-dependent r²SCAN hybrid": 0.52}], "agreement": {"margin": 0.03, "all methods": {"on_each_member's_sign": {"agree": 2, "disagree": 0, "too_close_to_tell": 1}, "on_each_pair's_order": {"agree": 3, "disagree": 0}}, "HSE06 against r²SCAN": {"on_each_member's_sign": {"agree": 2, "disagree": 0, "too_close_to_tell": 1}, "on_each_pair's_order": {"agree": 3, "disagree": 0}, "mean_difference": 0.0367, "mean_absolute_difference_as_percent_of_the_mean_size": 13.7, "mean_absolute_difference_in_changes_between_members_as_percent_of_their_mean_size": 19.4}, "dielectric-dependent r²SCAN hybrid against r²SCAN": {"on_each_member's_sign": {"agree": 3, "disagree": 0}, "on_each_pair's_order": {"agree": 3, "disagree": 0}, "mean_difference": 0.0267, "mean_absolute_difference_as_percent_of_the_mean_size": 5.2, "mean_absolute_difference_in_changes_between_members_as_percent_of_their_mean_size": 1.9}}}]}